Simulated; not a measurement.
{"formula": "TlGeBrF6", "space_group": "P1", "property": "spin–orbit splittings at the band edges", "method": {"name": "r²SCAN with spin–orbit coupling", "program": "dft", "known_error": "In our tests on 11 semiconductors with no atom heavier than tellurium, r²SCAN's split-off energies were typically 5% under the measured ones (in Carrier and Wei, arXiv:cond-mat/0403409), while its gaps are usually too narrow, and its spin splittings have had only one test against measurement (Sakano et al., arXiv:1205.3005)."}, "notes": ["The bands, and so the gap, were made self-consistent with spin–orbit coupling, with no atom moved.", "Coordinates of k are in the reciprocal axes of the conventional cell.", "The remaining notes are on the crystal's structure and ground state.", "The gap of a halide in r²SCAN is typically 25 to 35% too narrow, by our tests."], "values": {"r²SCAN_gap_without_the_coupling_eV": 1.33, "r²SCAN_gap_with_the_coupling_eV": 1.32, "valence_top_at": "near k = (0.42, −0.42, 0.17)", "conduction_bottom_at": "near k = (−0.01, 0.01, 0.01)", "valence_spin_splitting_meV": 24, "conduction_spin_splitting_meV": 7, "conduction_spin_splitting_coefficient_α_eV_Å": 0.29}, "structure": {"cell": {"a": 4.719, "b": 5.336, "c": 5.629, "alpha": 96.61, "beta": 90.49, "gamma": 100.69}, "sites": [["Tl", "1a", 0, 0, 0], ["Ge", "1a", 0.9475, 0.4363, 0.6463], ["Br", "1a", 0.4732, 0.9188, 0.2042], ["F", "1a", 0.0776, 0.3085, 0.369], ["F", "1a", 0.1602, 0.756, 0.6531], ["F", "1a", 0.2347, 0.3317, 0.8128], ["F", "1a", 0.658, 0.5201, 0.5049], ["F", "1a", 0.7468, 0.116, 0.701], ["F", "1a", 0.8359, 0.5542, 0.9456]], "relaxed_in": "r²SCAN", "starting_structure": "a calculated one from the Alexandria database"}, "ground_state": {"method": "r²SCAN", "program": "dft", "energy_above_hull_meV_per_atom": 49, "magnetic_order": "none"}, "notes_on_the_results": {"notes": ["Without the coupling, neither edge is a threefold level that lies clear of the other bands, so no split-off energy is given.", "Spins at the valence edge: the band's two branches lie 24 meV apart, with their spins along [3 −2 1]. The edge is a valley away from the k-points at which time reversal makes them meet, so it has no linear coefficient. Of such points the band comes nearest to the edge at the zone-boundary point k = (0.5, −0.5, 0), 14 meV lower, near which its branches part by 2αk, with α of 0.08 eV Å along [1 0 −3], under 0.05 roughly along [3 0 1], and next to nothing at right angles to both.", "Spins at the conduction edge: the band's two branches lie 7.1 meV apart. The edge lies 0.017 Å⁻¹ from Γ, where time reversal makes them meet, and 1.4 meV lower than the band there. Near Γ they part by 2αk, with a linear coefficient α of 0.29 eV Å roughly along [1 0 0], 0.14 roughly along [1 3 2], and next to nothing at right angles to both. The edge's offset is partly in a direction with less splitting, and parts the levels only as 0.012 Å⁻¹ would at the largest α. The spins circle round the point at right angles to k, in Rashba's pattern. Their component along any one axis makes up at most 81% of their squared length, with each direction of k weighted by its splitting squared. Rashba's pattern makes up 89% of the spins' squared length, with the same weights."]}, "run_times": {"this_property": ["r²SCAN+SOC single point with band energies (9 atoms, 75 k-points, with a search for the band edges over many further k-points): 30 s on 16 vCPUs (Intel Xeon)."]}}